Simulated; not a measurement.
{"formula": "LaNi2O4", "space_group": "C2/c", "property": "magnetic ordering temperature, exchange couplings and magnons", "method": {"name": "r²SCAN+U (U = 2.4 eV on Ni) fit to collinear orders' energies, with a classical Monte Carlo", "program": "The DFT code and UppASD 6.0.2", "known_error": "On oxides and fluorides with a U it was mostly too low, and came within a quarter of the measured ordering temperature for 7 of 9 in our first test but only 1 of 11 in a second, where it gave 0.1 to 2 times the measured one, and it was far too high for a ferromagnetic iodide."}, "notes": ["The couplings are from the energies of collinear orders, with the relaxed crystal held. 26 runs were made, in cells of up to 28 atoms. The k-meshes have 60 to 125 points.", "The Curie–Weiss temperature is much rougher than an ordering temperature, and can have the wrong sign where couplings compete.", "A coupling's neighbours are the number of such pairs that an atom of its first site has, on average.", "With a U the couplings and magnons may still be too strong. Classical spins order too low, which can hide that in the temperature.", "An element's sites are numbered as they come in the structure.", "The remaining notes are on the crystal's structure and ground state.", "In our tests on oxides of divalent Mn or Ni, the gap in r²SCAN with a U was mostly too narrow, by up to 1.8 eV.", "r²SCAN+U can choose the wrong magnetic order, or give one to a crystal that really has none.", "With a U, an order of the d orbitals can distort a crystal far more than it really does."], "caution": "Some of these results are doubtful; see the notes after them.", "values": {"curie_temperature_K": 24, "mean_field_temperature_K": 53, "curie_weiss_temperature_K": 48, "model_keeps_the_order": true, "magnon_bandwidth_meV": 39, "spin_wave_stiffness_meV_Å2": 16, "exchange_stiffness_pJ_per_m": 0.23, "mean_spins_with_what_they_induce_μB": {"Ni1": 1.0, "Ni2": 2.0}, "chief_couplings": [{"pair": "Ni1–Ni1", "distance_Å": 2.93, "neighbours": 2, "J_meV": 0.49}, {"pair": "Ni1–Ni1", "distance_Å": 5.74, "neighbours": 4, "J_meV": -0.78}, {"pair": "Ni2–Ni2", "distance_Å": 2.95, "neighbours": 2, "J_meV": 0.43}, {"pair": "Ni2–Ni2", "distance_Å": 5.73, "neighbours": 4, "J_meV": 0.33}, {"pair": "Ni2–Ni2", "distance_Å": 5.86, "neighbours": 2, "J_meV": 0.37}, {"pair": "Ni1–Ni2", "distance_Å": 3.11, "neighbours": 2, "J_meV": 0.91}, {"pair": "Ni1–Ni2", "distance_Å": 3.33, "neighbours": 2, "J_meV": 5.71}, {"pair": "Ni1–Ni2", "distance_Å": 5.07, "neighbours": 2, "J_meV": -0.11}]}, "structure": {"cell": {"a": 7.595, "b": 9.852, "c": 5.862, "beta": 129.94}, "sites": [["La", "4e", 0, 0.3708, 0.25], ["Ni", "4a", 0, 0, 0], ["Ni", "4c", 0.25, 0.25, 0], ["O", "8f", 0.1054, 0.1795, 0.5988], ["O", "8f", 0.2143, 0.4338, 0.8058]], "relaxed_in": "r²SCAN+U (U = 2.4 eV on Ni)", "starting_structure": "a guess, made by putting other elements into another crystal's structure, and relaxing or resizing it with learned potentials"}, "ground_state": {"method": "r²SCAN+U", "program": "dft", "energy_above_hull_meV_per_atom": 148, "magnetic_order": "ferromagnetic"}, "notes_on_the_results": {"notes": ["They are fitted to E = −Σ J e·e over pairs of unit vectors, so a positive J favours parallel spins. There are 16 couplings, out to 6.1 Å, which take in those of longer bonds. Of the couplings, 8 are too small to tell from none, and taken as none. The fit misses the energies by 0.13 meV per spin, where those energies span 13 meV per spin. With only 7 of the couplings it misses by 0.38, so the others may be standing in for something else, and the results are rough.", "All of one atom's couplings add up to: Ni1 +10.9, Ni2 +15.9 meV.", "In the model this order is stable against every small turn, so no spiral, canting or other order lies lower.", "The magnons are from linear spin-wave theory without anisotropy. Their stiffness is the geometric mean of three principal values that run from 2.3 to 46 meV Å².", "With the same couplings, quantum spins that all had one S would have mean-field and Curie–Weiss temperatures (S + 1)/S times as large as these classical ones. But the model's moments differ in size, and if the real spins do too, no such factor holds.", "The remaining notes are on the crystal's structure and ground state.", "The crystal's relaxation began in space group I4_1/a with 14 atoms in the primitive cell, and didn't keep that symmetry.", "The gap depends on the magnetic order: on the k-points of the final runs in r²SCAN+U, an order with opposed spins at +1.3 meV per Ni has a gap about 0.4 eV wider than the given order's."]}, "run_times": {"this_property": ["r²SCAN+U single point, 26 runs (spin-polarised): from 13 s (14 atoms, 5×5×5 k-mesh) to 48 s (28 atoms, 60 k-points) on 16 vCPUs (AMD EPYC), summing to 13 min.", "UppASD, classical Heisenberg Monte Carlo temperature scan with the model's ground state and spin waves (4 spins and 26 couplings per cell, supercells of some thousands of spins): 19 s on 16 vCPUs (AMD EPYC).", "Together these used 3.5 vCPU-hours."]}}